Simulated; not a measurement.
{"material": "Tl on ZnO(0001)", "family": "contacts to zinc oxide and gallium oxide", "design": {"semiconductor": "ZnO", "face": "(0001)", "contact": "Tl"}, "name": "Tl on ZnO(0001)", "semiconductor": "ZnO", "semiconductor_face": "(0001)", "contact": "Tl", "contact_structure": "hcp", "contact_space_group": "P6_3/mmc", "spin": "none, so any magnetic order is left out", "terminating_element": null, "segregated_element": null, "method": "Periodic cells of alternating semiconductor and contact, each with two interfaces and its own orientation of the contact, which takes the strain. The learned potential PET-MAD chose each cell's endings and arrangement. Our DFT code then relaxed all but the semiconductor's middle in r²SCAN (PAW, 480 eV). A barrier joins r²SCAN's Fermi level to the bulk's HSE06 band edges through the electrostatic potential in that middle, with spin–orbit coupling in the valence edge. It is the named face's, and the interface energy is the mean of that face's and the opposite one's. The interface energy is against the bulk semiconductor and the strained contact, whose strain energy is the learned potential's, at the chemical potentials given, which are in the middle of any range that is left free, and against the pure element for any added atoms. That with no reservoir has each cell at the potentials that favour it least, of those that the two crystals allow. A relaxation has settled once its forces are under 0.12 eV/Å and the next step promises under 0.03 eV, or once they are under 0.35 eV/Å and two steps have gained under 0.03 eV.", "check_against_measurements": {"summary": "This method failed its comparison with measurements on such contacts. Against published electron barriers of 28 contacts on ZnO and β-Ga₂O₃, it was 0.57 eV off (root mean square), and 0.28 eV too low on average. The difference between two contacts was 0.75 eV off, which is worse than the 0.25 eV of predicting none, as it makes barriers vary with the metal far more than measured ones do. Compounds and interface energies are unchecked. That comparison came before the search was made to favour stoichiometric faces, and a rerun of most of its cases was still worse than predicting none. The calculated gaps of ZnO and β-Ga₂O₃ are only 2.50 and 4.19 eV, against a measured 3.35 (as quoted in Allen's thesis, University of Canterbury, 2008) and 4.88 (as quoted by Mock et al., Physical Review B 96, 245205, 2017), so hole barriers are probably too low. So these values are this method's, and aren't known to be a real contact's.", "properties": {}}, "notes": ["with one cell, the barrier is that of the arrangement found, and another search could give a different one", "on this polar face the barrier is rough, as the potential's slope in the semiconductor's middle is followed in a straight line to the face", "every interface is clean and at 0 K; the search lets the outer 3 to 4 Å of each crystal mix, which for a reactive metal can take up most or all of the contact, as that may be only 11 Å thick", "the search is short and can miss the lowest arrangement, and the barriers have no image lowering or band bending", "the k-mesh is shifted to leave out the zone's centre, so states at a band's very edge aren't sampled; a negative barrier means that the Fermi level lies in the band, and its size is rough", "VASP supplied the band edges' small steps from the k-mesh to the true extrema, and the spin–orbit shift", "in choosing the cells, any more or less O than a stoichiometric face has was priced at whichever end of the semiconductor's range of chemical potentials favours it least", "the search could add or remove outer atoms, so the element that meets the contact needn't be the one that usually ends this face"], "caution": "Some of these results are doubtful; see the notes after them.", "electron_barrier_eV": -0.49, "hole_barrier_eV": 2.99, "hse06_band_gap_eV": 2.5, "interface_energy_J_per_m2": 0.9, "interface_energy_with_no_reservoir_J_per_m2": 0.9, "values_are": "means over the cells", "cells_without_a_result": 0, "barrier_standard_error_eV": 0.27, "barrier_standard_error_is": "from the 0.27 eV by which such a contact's cells usually scatter", "chemical_potentials_against_the_elements_eV": {"Zn": -1.64, "O": -1.64, "Tl": 0.0}, "cells": [{"contact_face": "(0001)", "contact_strains_percent": [5.8, 5.8], "area_angstrom2": 36.3, "formula": "O36Tl19Zn36", "electron_barrier_eV": -0.49, "hole_barrier_eV": 2.99, "interface_energy_J_per_m2": 0.9, "rough_electron_barrier_at_the_opposite_face_eV": 0.79, "k_mesh": [6, 6, 1], "largest_force_eV_per_angstrom": 0.07, "relaxation_settled": true, "thickest_mixed_layer_angstrom": 0.0, "contact_atoms": 19, "contact_atoms_over_3.6_angstrom_from_the_semiconductors": 12, "structure_from_the_learned_potential": {"lattice_angstrom": [[6.478, 0.0, 0.0], [-3.239, 5.61, 0.0], [2.488, -1.442, 39.922]], "species": ["Tl", "Tl", "Tl", "Tl", "Tl", "Tl", "Tl", "O", "O", "O", "O", "Zn", "Zn", "Zn", "Zn", "O", "O", "O", "O", "Zn", "Zn", "Zn", "Zn", "O", "O", "O", "O", "Zn", "Zn", "Zn", "Zn", "O", "O", "O", "O", "Zn", "Zn", "Zn", "Zn", "O", "O", "O", "O", "Zn", "Zn", "Zn", "Zn", "O", "O", "O", "O", "Zn", "Zn", "Zn", "Zn", "O", "O", "O", "O", "Zn", "Zn", "Zn", "Zn", "Zn", "O", "Zn", "O", "O", "Zn", "Zn", "O", "O", "Zn", "O", "Zn", "O", "Zn", "Zn", "O", "Tl", "Tl", "Tl", "Tl", "Tl", "Tl", "Tl", "Tl", "Tl", "Tl", "Tl", "Tl"], "cartesian_positions_angstrom": [[-1.255, 3.462, -16.284], [1.975, 5.243, -16.21], [2.019, 1.55, -16.24], [0.002, 5.59, -13.136], [0.049, 0.012, -13.117], [1.622, 2.839, -13.122], [4.844, 2.761, -13.095], [-0.001, 5.612, -10.746], [1.618, 2.809, -10.743], [3.238, 5.613, -10.741], [4.857, 2.808, -10.732], [1.617, 4.679, -10.115], [-1.618, 4.68, -10.114], [0.002, 1.872, -10.113], [3.234, 1.868, -10.114], [-1.618, 4.677, -8.136], [0.001, 1.871, -8.137], [1.62, 4.676, -8.137], [3.239, 1.871, -8.137], [4.858, 2.806, -7.513], [1.62, 2.806, -7.511], [3.239, 5.61, -7.512], [0.0, 5.611, -7.511], [-0.0, 0.002, -5.534], [4.858, 2.806, -5.535], [-0.0, 5.611, -5.534], [1.619, 2.807, -5.534], [1.619, 4.676, -4.907], [3.238, 1.871, -4.907], [-1.62, 4.675, -4.907], [-0.001, 1.871, -4.907], [1.619, 4.675, -2.929], [3.239, 1.87, -2.929], [-1.619, 4.675, -2.929], [0.0, 1.87, -2.929], [0.0, 0.0, -2.296], [4.858, 2.805, -2.296], [0.0, 5.61, -2.296], [1.619, 2.805, -2.296], [0.0, 0.0, -0.316], [4.858, 2.805, -0.316], [0.0, 5.61, -0.316], [1.619, 2.805, -0.316], [1.619, 4.675, 0.316], [3.239, 1.87, 0.316], [-1.619, 4.675, 0.316], [0.0, 1.87, 0.316], [1.619, 4.675, 2.296], [3.239, 1.87, 2.296], [-1.619, 4.675, 2.296], [0.0, 1.87, 2.296], [0.0, 0.0, 2.929], [4.858, 2.805, 2.929], [0.0, 5.61, 2.929], [1.619, 2.805, 2.929], [-0.0, -0.001, 4.922], [4.859, 2.804, 4.922], [-0.002, 5.609, 4.922], [1.619, 2.807, 4.923], [1.618, 4.676, 5.519], [3.238, 1.868, 5.515], [-1.621, 4.672, 5.517], [0.0, 1.868, 5.517], [1.624, 2.808, 8.097], [-1.623, 4.667, 7.521], [-1.618, 2.795, 8.1], [3.238, 1.868, 7.52], [0.006, 1.868, 7.52], [-0.009, 5.609, 8.101], [-3.238, 5.609, 8.102], [1.616, 4.68, 7.524], [-1.614, 2.779, 10.114], [3.237, 1.866, 10.746], [-0.029, 5.611, 10.114], [0.009, 1.868, 10.721], [-3.238, 5.611, 10.116], [1.61, 4.686, 10.706], [-1.632, 4.662, 10.723], [1.631, 2.824, 10.111], [4.476, 0.201, 13.297], [1.349, 1.854, 13.291], [-2.052, 3.65, 13.333], [2.306, -0.016, 15.824], [2.241, 3.825, 15.803], [-0.849, 1.899, 15.877], [1.31, 1.923, 18.448], [-2.023, 3.817, 18.405], [4.451, 0.056, 18.442], [2.321, 0.057, 21.079], [-0.906, 1.972, 20.985], [2.358, 3.852, 21.016]]}, "structure_relaxed_in_r2scan": {"lattice_angstrom": [[6.478, 0.0, 0.0], [-3.239, 5.61, 0.0], [2.414, -1.812, 39.79]], "species": ["Tl", "Tl", "Tl", "Tl", "Tl", "Tl", "Tl", "O", "O", "O", "O", "Zn", "Zn", "Zn", "Zn", "O", "O", "O", "O", "Zn", "Zn", "Zn", "Zn", "O", "O", "O", "O", "Zn", "Zn", "Zn", "Zn", "O", "O", "O", "O", "Zn", "Zn", "Zn", "Zn", "O", "O", "O", "O", "Zn", "Zn", "Zn", "Zn", "O", "O", "O", "O", "Zn", "Zn", "Zn", "Zn", "O", "O", "O", "O", "Zn", "Zn", "Zn", "Zn", "Zn", "O", "Zn", "O", "O", "Zn", "Zn", "O", "O", "Zn", "O", "Zn", "O", "Zn", "Zn", "O", "Tl", "Tl", "Tl", "Tl", "Tl", "Tl", "Tl", "Tl", "Tl", "Tl", "Tl", "Tl"], "cartesian_positions_angstrom": [[-1.31, 3.431, -16.215], [1.927, 5.301, -16.076], [1.971, 1.502, -16.108], [-0.072, 5.467, -13.143], [0.107, 0.106, -13.114], [1.678, 2.936, -13.125], [4.771, 2.625, -13.08], [0.001, 5.605, -10.733], [1.624, 2.808, -10.731], [3.243, 5.612, -10.724], [4.859, 2.801, -10.717], [1.621, 4.68, -10.115], [-1.617, 4.675, -10.111], [0.009, 1.873, -10.109], [3.233, 1.86, -10.111], [-1.619, 4.675, -8.128], [0.002, 1.872, -8.128], [1.62, 4.677, -8.13], [3.238, 1.869, -8.129], [4.858, 2.804, -7.514], [1.622, 2.808, -7.512], [3.24, 5.611, -7.514], [0.001, 5.608, -7.512], [-0.002, 0.002, -5.529], [4.856, 2.806, -5.529], [-0.002, 5.611, -5.528], [1.618, 2.807, -5.528], [1.618, 4.677, -4.912], [3.237, 1.872, -4.913], [-1.622, 4.676, -4.913], [-0.002, 1.872, -4.913], [1.619, 4.675, -2.929], [3.239, 1.87, -2.929], [-1.619, 4.675, -2.929], [0.0, 1.87, -2.929], [0.0, 0.0, -2.296], [4.858, 2.805, -2.296], [0.0, 5.61, -2.296], [1.619, 2.805, -2.296], [0.0, 0.0, -0.316], [4.858, 2.805, -0.316], [0.0, 5.61, -0.316], [1.619, 2.805, -0.316], [1.619, 4.675, 0.316], [3.239, 1.87, 0.316], [-1.619, 4.675, 0.316], [0.0, 1.87, 0.316], [1.619, 4.675, 2.296], [3.239, 1.87, 2.296], [-1.619, 4.675, 2.296], [0.0, 1.87, 2.296], [0.0, 0.0, 2.929], [4.858, 2.805, 2.929], [0.0, 5.61, 2.929], [1.619, 2.805, 2.929], [-0.001, 0.005, 4.917], [4.856, 2.808, 4.914], [-0.003, 5.61, 4.915], [1.617, 2.812, 4.914], [1.617, 4.681, 5.528], [3.235, 1.873, 5.518], [-1.623, 4.676, 5.528], [-0.002, 1.876, 5.525], [1.626, 2.812, 8.124], [-1.623, 4.672, 7.521], [-1.627, 2.798, 8.126], [3.235, 1.871, 7.505], [0.002, 1.882, 7.515], [-0.005, 5.618, 8.122], [-3.235, 5.624, 8.119], [1.62, 4.687, 7.521], [-1.642, 2.785, 10.126], [3.217, 1.868, 10.841], [-0.023, 5.615, 10.121], [-0.01, 1.907, 10.769], [-3.23, 5.642, 10.124], [1.629, 4.696, 10.714], [-1.632, 4.674, 10.723], [1.629, 2.834, 10.118], [4.349, 0.188, 13.255], [1.377, 1.718, 13.251], [-2.056, 3.663, 13.33], [2.382, 0.131, 15.85], [2.171, 3.923, 15.7], [-0.734, 1.895, 15.75], [1.284, 1.852, 18.405], [-2.076, 3.708, 18.293], [4.477, 0.022, 18.397], [2.499, 0.15, 21.05], [-0.854, 2.122, 21.05], [2.462, 3.893, 21.112]]}}], "notes_on_the_results": {"notes": ["at electron barriers under 0.37 eV the Fermi level is inside r²SCAN's own conduction band, whose electrons may hold the barrier up"]}, "run_times": ["structure search with the learned potential PET-MAD (91 atoms): 442 s on 16 vCPUs (AMD EPYC).", "r²SCAN relaxation in our DFT code (91 atoms): 567 s on 16 vCPUs (AMD EPYC).", "r²SCAN single point in our DFT code (91 atoms): 464 s on 16 vCPUs (AMD EPYC)."]}